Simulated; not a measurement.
{"formula": "MgGeN2", "space_group": "Pna2_1", "property": "point defect", "of": {"defect": "Fe on Mg's site"}, "method": {"name": "HSE06 supercell at one k-point, with the atoms held where r²SCAN left them after a search in PBEsol, and corrected for its size", "program": "VASP 6.6.1, with our DFT code for the band gap and the permittivities, and pydefect 0.10.1 for the correction", "known_error": "Twelve levels of V to Ni in five semiconductors, none an oxide or halide, lay 0.2 eV too near the valence band on average and up to 0.75."}, "notes": ["Charges from +4 to −2 were calculated, in a supercell of 64 atoms whose images lie 10.0 Å apart. There, at one mean-value k-point, away from Γ, VASP relaxed 33 defect structures with PBEsol, and then, with r²SCAN, the best at each charge that the defect held. A relaxation stops, often at its first step in the second functional, once it is predicted to gain under 4 meV more in the first or 8 meV in the second, and that gain is counted. One that runs out of steps may have up to 50 meV left. The size correction (after Kumagai and Oba) uses a static permittivity of 8.0 to 9.4 by axis.", "Where Fe has a partly filled d or f shell, its levels are less sure, since its structures and spins are r²SCAN's, and a hybrid too can misplace such a shell.", "An electron that might trap itself beside it wasn't sought. Only the nearest neighbours are listed, so longer bonds may be left out.", "The remaining notes are on the crystal's structure and ground state.", "The gap in r²SCAN is typically 20 to 30% too narrow, by our tests."], "caution": "Some of these results are doubtful; see the notes after them.", "values": {"host_band_gap_eV": 4.14, "stable_charges": [1, 0], "transition_levels": [{"charges": "+1/0", "above_valence_band_eV": 1.88, "below_conduction_band_eV": 2.26}]}, "structure": {"cell": {"a": 5.497, "b": 6.606, "c": 5.171}, "sites": [["Mg", "4a", 0.0849, 0.1234, 0], ["Ge", "4a", 0.0736, 0.6258, 0.0078], ["N", "4a", 0.0598, 0.6066, 0.3673], ["N", "4a", 0.1006, 0.1439, 0.406]], "relaxed_in": "r²SCAN", "starting_structure": "a calculated one from the Materials Project"}, "ground_state": {"method": "r²SCAN", "program": "our DFT code", "energy_above_hull_meV_per_atom": 0, "magnetic_order": "none"}, "notes_on_the_results": {"notes": ["VASP then ran HSE06 on four of the defect's structures and on the perfect cell, with the atoms held. Those are the states that were stable in r²SCAN or might become so, and the hybrid hasn't tested any other charge. The valence-band top is the perfect cell's highest level, moved by r²SCAN's step from its k-point to the true top, and the gap of 4.1 eV is HSE06's by our DFT code.", "As the Fermi level rises through the gap, the defect's charge goes from +1 to 0. (+1/0) lies 1.88 eV above the valence-band top and 2.26 eV below the conduction-band bottom. No negative state was found to be stable in the gap.", "Counting from the valence-band top, the study from r²SCAN's energies, in the same gap, has (+1/0) at 2.26 eV.", "At a charge of 0, with four unpaired electrons and 95% of the atoms' spin on one Fe, it has 4 N at 2.04 to 2.09 Å, where Mg had 4 N at 2.07 to 2.11 Å. At a charge of +1, with five unpaired electrons and 87% of the atoms' spin on one Fe, it has 4 N at 1.97 to 2.01 Å, where Mg had 4 N at 2.07 to 2.11 Å.", "HSE06 often makes so wide a gap too narrow, by a few tenths of an eV or, in the widest, by over 2 eV, so levels may lie further from one edge or both than is given, and one just inside the true gap may be missed.", "The remaining notes are on the crystal's structure and ground state.", "An estimate puts this formula's other structure higher. It rests on a stored DFT result in our DFT code's r²SCAN+rVV10, shifted by a fit to the scale of our DFT code's r²SCAN. Only the shift depends on a structure that a learned potential relaxed."]}, "run_times": {"this_property": ["Our DFT code, r²SCAN single point (16 atoms, 54 k-points): 16 s on 4 vCPUs (AMD EPYC).", "Our DFT code, HSE06 single point with band energies (16 atoms, 36 k-points, bands at 1 k-point): 32 s on 16 vCPUs (Intel Xeon).", "Our DFT code, r²SCAN single point with band energies (16 atoms, 108 k-points, bands at 4 k-points): 24 s on 4 vCPUs (AMD EPYC).", "Our DFT code, r²SCAN DFPT Γ-point phonons, permittivity and Born charges with their ground state (16 atoms, 54 k-points, 54-point k-mesh for the density and further k-points of its own for the field's response): 37 s on 16 vCPUs (AMD EPYC).", "pydefect, finite-size charge corrections, 40 runs: 2 to 4 s each on 4 vCPUs, summing to 93 s.", "Its runs, timed or not, include those on the perfect crystal, and the semilocal search for the defect's structures."]}}